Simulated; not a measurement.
{"formula": "VRuAs", "space_group": "F-43m", "property": "surface energy and band edges", "of": {"face": "(1 1 0)", "termination": "VRuAs, with VRuAs at 2.03 Å beneath it as cut"}, "method": {"name": "r²SCAN on a slab, with HSE06 for the band edges that are marked so", "program": "dft", "known_error": "In our tests on ten faces, ionisation energies were on average 0.4 eV off in HSE06 and 0.8 in r²SCAN, and up to 1.1 and 1.7 too low (MgO), and seven faces' affinities 0.3 and 0.4 eV off on average, and up to 0.9 and 1.2; the surface energy is untested."}, "notes": ["The band edges given are the crystal's own.", "The surface stress is rough: in our test on one face of a metal, it went from 0.8 to 1.9 N/m with the mesh and the thickness.", "The cut breaks 17.1 V–As (2.87 Å), 8.6 Ru–As (2.49 Å) and 8.6 V–Ru (2.49 Å) bonds per nm², for the two new faces together.", "The slab is bare and stoichiometric. A learned potential (PET-OMat) chose its cut and starting positions, from which r²SCAN relaxed it, with its middle held. A reconstruction may have been missed."], "caution": "Some of these results are doubtful; see the notes after them.", "values": {"surface_energy_J_per_m2": 2.07, "ionisation_energy_eV": 4.39, "electron_affinity_eV": 3.95, "ionisation_energy_hse06_eV": 4.53, "electron_affinity_hse06_eV": 3.37, "work_function_eV": 4.24, "gap_at_face_eV": 0.0, "tensile_surface_stress_averaged_over_directions_N_per_m": 2.7, "outer_atoms_move_out_from_slab_middle_A": {"V": -0.12, "Ru": -0.11, "As": 0.14}}, "structure": {"cell": {"a": 5.75}, "sites": [["V", "4a", 0, 0, 0], ["Ru", "4c", 0.25, 0.25, 0.25], ["As", "4b", 0.5, 0.5, 0.5]], "relaxed_in": "r²SCAN", "starting_structure": "a calculated one from the Open Quantum Materials Database", "slab": {"atoms": 33, "thickness_A": 22.4, "surface_cell": {"a": 4.07, "b": 5.75, "gamma": 90.0}}}, "ground_state": {"method": "r²SCAN", "program": "dft", "energy_above_hull_meV_per_atom": 0, "magnetic_order": "none"}, "notes_on_the_results": {"notes": ["The face has states of its own at the Fermi level. Moments or a larger reconstruction could open a gap and lower the energy.", "The band edges in HSE06 rest on its gap for the crystal, of 1.16 eV. In our tests on eight semiconductors of Ru or Ir, HSE06's gaps were 0.3 eV wider than measured on average, and r²SCAN's were the nearer in six.", "HSE06 was run on a mesh that is coarse for a slab with no gap, so its band edges are less sure.", "The remaining notes are on the crystal's structure and ground state.", "Learned potentials relaxed some other structures of this formula and put them higher, and DFT didn't calculate them, so one may still be lower.", "In r²SCAN, a gap as narrow as this crystal's is often half the real one, or less."]}, "run_times": {"this_property": ["The learned potential PET-OMat, first guess at the structure, which DFT may not use (3 atoms): 10 s on 4 vCPUs (AMD EPYC).", "The learned potential PET-OMat, screening and relaxations of candidate slabs, 3 runs (at most 128 atoms): from 30 s (1 face) to 99 s (7 faces) on 16 vCPUs (AMD EPYC), summing to 2.8 min.", "r²SCAN single point, 8 runs (cell with vacuum): from 16 s (21 atoms, 196 k-points) to 4.7 min (36 atoms, 112 k-points) on 16 vCPUs, summing to 12 min.", "r²SCAN single point, 10 runs: from 15 s (15 atoms, 25 k-points, cell with vacuum) to 2.7 min (3 atoms, 4,480 k-points) on 4 vCPUs (Intel Xeon), summing to 10 min.", "r²SCAN relaxation in a fixed cell, 8 runs (cell with vacuum): from 16 s (15 atoms, 81 k-points, 4 steps) to 1.9 min (27 atoms, 81 k-points, 5 steps) on 16 vCPUs, summing to 8.0 min.", "r²SCAN relaxation in a fixed cell (15 atoms, 36 k-points, cell with vacuum, 5 steps): 50 s on 4 vCPUs (Intel Xeon).", "HSE06 single point with band energies (3 atoms, 7×7×7 k-mesh, bands at 7 k-points): 14 s on 16 vCPUs (AMD EPYC).", "r²SCAN single point with band energies (3 atoms, 7×7×7 k-mesh, bands at 1 k-point): 6 s on 4 vCPUs (Intel Xeon).", "r²SCAN single point with band energies (21 atoms, 196 k-points, bands at 16 k-points, cell with vacuum): 39 s on 16 vCPUs (Intel Xeon).", "HSE06 single point, 3 runs (cell with vacuum): from 39 s (15 atoms, 25 k-points) to 3.8 min (27 atoms, 15 k-points) on 16 vCPUs, summing to 5.5 min.", "Together these used 8.5 vCPU-hours.", "These runs were for 3 cuts of its faces together."]}}